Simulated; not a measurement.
{"formula": "MgZnSn2As4", "space_group": "I-4", "property": "dielectric response", "method": {"name": "r²SCAN perturbation theory for the field, and r²SCAN+rVV10 finite displacements for the vibrations, at 0 K", "program": "dft", "known_error": "In our tests against measurements, in r²SCAN, electronic permittivities of main-group and closed-shell compounds were typically 4% too high (65 crystals), and static ones under 20 were 4% off (85, mostly measured at room temperature)."}, "notes": ["In our tests on crystals that have gaps under 1.5 eV and no Pb or Bi, the electronic permittivity was up to 40% off.", "The indices and the reflectance, at normal incidence, hold well below the gap and above the vibrations, and the polarisability is by Clausius and Mossotti's relation. A single permittivity is a mean over directions, and the single index and the reflectance follow from the mean electronic permittivity. The principal indices are listed lowest first, and the birefringence is their spread.", "Tensors have x along a and y in the plane of a and b, and a Born tensor is that of the atom at its site's listed position, with a row for each direction of the field. An element's sites are numbered in the structure's order.", "The listed frequencies are harmonic, at Γ and transverse, with each degenerate set given once. Stability away from Γ wasn't calculated.", "The static permittivity is for a cell that keeps its shape, so it leaves out any part from a piezoelectric strain.", "The values leave out spin–orbit coupling."], "caution": "Some of these results are doubtful; see the notes after them.", "structure": {"cell": {"a": 5.942, "c": 11.848}, "sites": [["Mg", "2a", 0, 0, 0], ["Zn", "2c", 0, 0.5, 0.25], ["Sn", "2b", 0, 0, 0.5], ["Sn", "2d", 0, 0.5, 0.75], ["As", "8g", 0.2376, 0.2593, 0.1288]], "relaxed_in": "r²SCAN+rVV10", "starting_structure": "a calculated one from the Open Quantum Materials Database"}, "values": {"static_permittivity": 13.8, "electronic_permittivity": 11.5, "ionic_permittivity": 2.26, "refractive_index": 3.4, "principal_refractive_indices": [3.38, 3.38, 3.435], "birefringence": 0.055, "reflectance_below_the_gap": 0.297, "electronic_polarisability_Å3_per_formula_unit": 38.9, "static_permittivity_tensor": [[13.7, 0, 0], [0, 13.7, 0], [0, 0, 14.1]], "electronic_permittivity_tensor": [[11.4, 0, 0], [0, 11.4, 0], [0, 0, 11.8]], "born_charges_e": [{"site": "Mg", "mean": 1.78, "tensor": [[1.81, 0.3, 0], [-0.3, 1.81, 0], [0, 0, 1.73]]}, {"site": "Zn", "mean": 1.97, "tensor": [[2.08, -0.3, 0], [0.3, 2.08, 0], [0, 0, 1.75]]}, {"site": "Sn1", "mean": 2.39, "tensor": [[2.17, -0.4, 0], [0.4, 2.17, 0], [0, 0, 2.84]]}, {"site": "Sn2", "mean": 2.45, "tensor": [[2.51, 0.69, 0], [-0.69, 2.51, 0], [0, 0, 2.34]]}, {"site": "As", "mean": -2.15, "tensor": [[-2.04, 0.07, -0.1], [0.22, -2.25, -0.05], [-0.05, -0.23, -2.16]]}], "infrared_active_frequencies_cm-1": [63, 78, 91, 94, 180, 199, 221, 226, 227, 230, 294, 311], "permittivity_that_each_adds": [0.01, 0.03, 0.05, 0.08, 0.07, 0.07, 0.57, 0.35, 0.04, 0.37, 0.45, 0.17], "other_optical_frequencies_cm-1": [179, 182, 198], "highest_polar_longitudinal_frequency_cm-1": 319}, "ground_state": {"method": "r²SCAN+rVV10", "program": "dft", "energy_above_hull_meV_per_atom": 8, "magnetic_order": "none"}, "notes_on_the_results": {"notes": ["The least direct gap is only 0.63 eV in r²SCAN, whose gaps are usually too narrow, so the electronic permittivity and the figures that follow from it may be too large. In our tests r²SCAN's ε∞ was 7% above measurement in GaAs, but 29% in Cu₂O, whose band edge has d states.", "Of the 2.26 that the ions add to the mean permittivity, 0.57 comes from the vibration at 221 cm⁻¹ (kinetic energy 60% As, 28% Sn and 12% Zn), 0.45 from that at 294 cm⁻¹ (75% Mg and 24% As) and 0.37 from that at 230 cm⁻¹ (62% As, 24% Sn and 13% Zn). The polar vibrations' mean frequency, weighted by what each adds and taken over inverse squares, is 216 cm⁻¹. That leaves out those under 94 cm⁻¹, which together add only 0.09.", "The lowest optical vibration's kinetic energy is 43% As, 35% Sn and 16% Zn, and the highest one's 75% Mg and 25% As.", "The remaining notes are on the crystal's structure and ground state.", "At its size, the gap in r²SCAN+rVV10 is typically 20 to 40% too narrow, by our tests, and can be under half the real one."]}, "run_times": {"this_property": ["r²SCAN+rVV10 finite-difference Γ-point phonons with their ground state (8 atoms, 200 k-points): 2.2 min on 16 vCPUs (AMD EPYC).", "r²SCAN DFPT permittivity and Born charges with their ground state (8 atoms, 200 k-points, further k-points of its own for the field's response): 70 s on 16 vCPUs (AMD EPYC).", "Together these used 54 vCPU-minutes."]}}